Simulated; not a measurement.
{"formula": "Ba3MgGe2O8", "space_group": "P-3m1", "property": "relaxed structure and formation energy", "method": {"name": "r²SCAN", "program": "dft", "known_error": "On oxides and halides in our tests, it missed measured formation enthalpies by 0.07 eV per atom and volumes by 1% on average. Its competing phases and elements may have used any of our builds. Put on one zero, their energies agreed within 0.13 meV per atom in nine of ten, but about one magnetic run in fifty ended in another state."}, "notes": ["A learned potential took the relaxation's first steps, and DFT finished it. No distortion of lower symmetry was looked for, except any that an order of spins or orbitals brings, so the crystal may be unstable against one.", "The hull is built from a list of measured and predicted phases of these elements, in the same method. Most of those were relaxed by a learned potential and then loosely by DFT, which in a few left the potential's cell as it was.", "A label such as Ba1 counts that element's sites, in the structure's order.", "The formation energy is relative to bcc Ba, hcp Mg, diamond Ge and O₂ molecules.", "The gap in r²SCAN is typically 20 to 30% too narrow, by our tests."], "caution": "Some of these results are doubtful; see the notes after them.", "structure": {"cell": {"a": 5.728, "c": 7.385}, "sites": [["Ba", "1a", 0, 0, 0], ["Ba", "2d", "1/3", "2/3", 0.3395], ["Mg", "1b", 0, 0, 0.5], ["Ge", "2d", "1/3", "2/3", 0.7715], ["O", "2d", "1/3", "2/3", 0.0041], ["O", "6i", 0.1689, 0.8311, 0.6773]], "relaxed_in": "r²SCAN", "before_relaxation": {"source": "a calculated one from the Alexandria database", "space_group": "P-3m1", "cell": {"a": 5.806, "c": 7.478}, "sites": [["Ba", "1a", 0, 0, 0], ["Ba", "2d", "1/3", "2/3", 0.3387], ["Mg", "1b", 0, 0, 0.5], ["Ge", "2d", "1/3", "2/3", 0.7705], ["O", "2d", "1/3", "2/3", 0.0026], ["O", "6i", 0.1688, 0.8312, 0.677]]}}, "values": {"formation_energy_eV_per_atom": -2.678, "energy_above_hull_meV_per_atom": 8, "cohesive_energy_eV_per_atom": 5.41, "band_gap_eV": 4.84, "gap_is_direct": false, "least_direct_gap_eV": 4.98, "density_g_per_cm3": 5.61, "volume_Å3_per_atom": 14.99, "magnetic_order": "none", "dimensions_of_bonding": 3, "is_polar": false, "nearest_neighbours_Å": {"Ge–O": 1.72, "Mg–O": 2.13, "Ba–O": 2.48}, "neighbours": {"Ba1": "12 O (6 at 2.91 and 6 at 3.31 Å)", "Ba2": "10 O (1 at 2.48, 6 at 2.87 and 3 at 2.98 Å)", "Mg": "6 O at 2.13 Å [MgO₆ octahedron, angles 86 to 94°]", "Ge": "4 O (1 at 1.72 and 3 at 1.77 Å) [GeO₄ tetrahedron, angles 106 to 113°]", "O1": "1 Ge at 1.72 Å and 4 Ba (1 at 2.48 and 3 at 3.31 Å)", "O2": "1 Ge at 1.77 Å, 1 Mg at 2.13 Å and 4 Ba (2 at 2.87, 1 at 2.91 and 1 at 2.98 Å)"}, "shortest_distances_of_other_pairs_Å": {"Ba–Ge": 3.19, "Ba–Mg": 3.51, "Mg–Ge": 3.87}, "lowest_mixture_of_other_formulas": [{"formula": "Ba2GeO4", "space_group": "P2_1/c", "share_of_atoms": 0.5, "formation_energy_eV_per_atom": -2.717, "structure_is_from": "the Materials Project"}, {"formula": "Ba2MgGe2O7", "space_group": "P-42_1m", "share_of_atoms": 0.429, "formation_energy_eV_per_atom": -2.601, "structure_is_from": "the Materials Project"}, {"formula": "MgO", "space_group": "Fm-3m", "share_of_atoms": 0.071, "formation_energy_eV_per_atom": -2.973, "structure_is_from": "the Materials Project"}], "energy_above_that_mixture_meV_per_atom": 8}, "notes_on_the_results": {"notes": ["Through its 12 O, Ba1 shares faces with 6 Ba and 2 Mg, edges with 6 Ba and 6 Ge, and corners with 6 Ba. Through its 10 O, Ba2 shares faces with 6 Ba, 3 Mg and 1 Ge, edges with 3 Ge, and corners with 9 Ba and 1 Ge. Through its 6 O, Mg shares faces with 8 Ba, and corners with 6 Ge. Through its 4 O, Ge shares a face with 1 Ba, edges with 6 Ba, and corners with 1 Ba and 3 Mg.", "Another structure of this formula, one built by analogy with a form of Ba₃MgSi₂O₈, in space group P-3, lies 2 meV per atom below the crystal, which counts as a tie, and has nearly the same volume.", "No moments survive from a start with parallel spins.", "The band gap is indirect, from K to Γ. The least direct gap lies at Γ."]}, "run_times": {"relaxation_and_ground_state": ["The learned potential PET-MAD, first guess at the structure, which DFT may not use (14 atoms): 12 s on 4 vCPUs (AMD EPYC).", "r²SCAN single point, 2 runs (14 atoms): 9 s (48 k-points, spin-polarised) and 12 s (240 k-points) on 4 vCPUs (AMD EPYC).", "r²SCAN relaxation (14 atoms, 48 k-points, 4 steps): 7 s on 4 vCPUs (AMD EPYC).", "r²SCAN single point with band energies, 2 runs (14 atoms, 48 k-points): 8 s (bands at 7 k-points) and 11 s (bands at 39 k-points) on 4 vCPUs (AMD EPYC).", "Together these used 3.9 vCPU-minutes."]}}